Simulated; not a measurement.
{"formula": "Se2S", "space_group": "C2", "property": "point defect", "of": {"defect": "Se vacancy"}, "method": {"name": "HSE06 supercell at one k-point, with the atoms held where r²SCAN+rVV10 left them after a search in PBEsol, and corrected for its size", "program": "VASP 6.6.1, with our DFT code for the band gap and the permittivities, and pydefect 0.10.1 for the correction", "known_error": "Seven anion vacancies' levels were 0.5 eV from measured ones on average."}, "notes": ["Charges from +2 to −2 were calculated, in a supercell of 48 atoms whose images lie 11.5 Å apart. There, at one mean-value k-point, away from Γ, VASP relaxed 16 defect structures with PBEsol, and then, with r²SCAN+rVV10, the best at each charge that the defect held. A relaxation stops, often at its first step in the second functional, once it is predicted to gain under 4 meV more in the first or 8 meV in the second, and that gain is counted. One that runs out of steps may have up to 50 meV left. The size correction (after Kumagai and Oba) uses a static permittivity of 6.5 to 12.2 by axis.", "Only the nearest neighbours are listed, so longer bonds may be left out.", "The remaining notes are on the crystal's structure and ground state.", "The gap in r²SCAN+rVV10 is typically 20 to 30% too narrow, by our tests."], "caution": "Some of these results are doubtful; see the notes after them.", "structure": {"cell": {"a": 7.288, "b": 4.448, "c": 4.824, "beta": 90.69}, "sites": [["Se", "4c", 0.1148, 0, 0.3256], ["S", "2a", 0, 0.6933, 0]], "relaxed_in": "r²SCAN+rVV10", "starting_structure": "a calculated one from the Alexandria database"}, "values": {"host_band_gap_eV": 2.05, "stable_charges": [1, 0, -1, -2], "transition_levels": [{"charges": "+1/0", "above_valence_band_eV": 0.57, "below_conduction_band_eV": 1.48}, {"charges": "0/-1", "above_valence_band_eV": 0.72, "below_conduction_band_eV": 1.32}, {"charges": "-1/-2", "above_valence_band_eV": 1.47, "below_conduction_band_eV": 0.58}]}, "ground_state": {"method": "r²SCAN+rVV10", "program": "our DFT code", "energy_above_hull_meV_per_atom": 35, "magnetic_order": "none"}, "notes_on_the_results": {"notes": ["From another starting structure this defect rearranged the whole cell, so a lower form exists, its energies are upper limits, and its levels may be wrong.", "VASP then ran HSE06 on five of the defect's structures and on the perfect cell, with the atoms held. Those are the states that were stable in r²SCAN or might become so, and the hybrid hasn't tested any other charge. The valence-band top is the perfect cell's highest level, moved by r²SCAN's step from its k-point to the true top, and the gap of 2.0 eV is HSE06's by our DFT code.", "As the Fermi level rises through the gap, the defect's charge goes from +1 to 0, then −1, then −2. (+1/0) lies 0.57 eV above the valence-band top and 1.48 eV below the conduction-band bottom. (0/−1) lies 0.72 eV above the valence-band top and 1.32 eV below the conduction-band bottom. (−1/−2) lies 1.47 eV above the valence-band top and 0.58 eV below the conduction-band bottom.", "Counting from the valence-band top, the study from r²SCAN+rVV10's energies, in the same gap, has (+1/0) at 0.25 eV; (0/−1) at 0.78 eV; (−1/−2) at 1.38 eV.", "At a charge of 0, its nearest S (at first 2.24 Å away) moves about 0.3 Å inwards, and its nearest Se (at first 2.39 Å away) moves about 0.5 Å inwards. At a charge of −1, with one unpaired electron and 71% of the atoms' spin on one Se and one S, its nearest S (at first 2.24 Å away) moves about 0.1 Å inwards, and its nearest Se (at first 2.39 Å away) moves about 0.35 Å inwards. At a charge of +1, with one unpaired electron and 84% of the atoms' spin on one S and one Se, its nearest S (at first 2.24 Å away) moves about 0.1 Å inwards, and its nearest Se (at first 2.39 Å away) moves about 0.65 Å outwards, and one S and one Se have formed a bond of 2.37 Å. At a charge of −2, one Se atom nearby moves 1.0 Å, to lie between two empty sites, and then has 1 S at 2.25 Å, while one other Se atom moves 0.6 Å towards the site.", "The charge 0 is stable by only 0.08 eV, which is within this method's error, so it may not be stable at all.", "The remark that a lower form exists rests on runs at a charge of −4 and −6, beyond the charges that were calculated here. So a further charge may be stable, but that doesn't show a lower form at any of these."]}, "run_times": {"this_property": ["Our DFT code, r²SCAN single point, 2 runs (3 atoms): 6 s (128 k-points) and 9 s (486 k-points) on 4 vCPUs (Intel Xeon).", "Our DFT code, r²SCAN single point with band energies, 3 runs (3 atoms, 128 k-points): from 6 s (bands at 27 k-points) to 11 s (bands at 215 k-points) on 4 vCPUs (Intel Xeon), summing to 24 s.", "Our DFT code, HSE06 single point with band energies (3 atoms, 180 k-points, bands at 7 k-points): 59 s on 16 vCPUs (Intel Xeon).", "Our DFT code, r²SCAN single point with band energies (3 atoms, 240 k-points, bands at 4 k-points): 4 s on 4 vCPUs (AMD EPYC).", "Our DFT code, r²SCAN DFPT Γ-point phonons, permittivity and Born charges with their ground state (3 atoms, 180 k-points, further k-points of its own for the field's response): 17 s on 16 vCPUs (Intel Xeon).", "pydefect, finite-size charge corrections, 20 runs: 2 to 3 s each on 4 vCPUs, summing to 42 s.", "Its runs, timed or not, include those on the perfect crystal, and the semilocal search for the defect's structures."]}}